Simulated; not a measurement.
{"formula": "Sr2MnSi2O7", "space_group": "P-42_1m", "property": "surface energy and band edges", "of": {"face": "(1 0 0)", "termination": "O, with Sr at 1.12 Å beneath it as cut"}, "method": {"name": "r²SCAN+U (U = 1.7 eV on Mn) on a slab, with HSE06 for the band edges that are marked so", "program": "dft", "known_error": "Magnets with a gap are untested, and on ten faces of other crystals ionisation energies were on average 0.8 eV too low in r²SCAN and 0.4 eV off in HSE06, and up to 1.7 and 1.1 too low. No slab in those tests had a U."}, "notes": ["The slab was started in the crystal's magnetic order, and no other was tried at the face.", "The band edges are the crystal's own, and leave out the face's states in the gap.", "The moments are sizes, for each element's outermost atoms, however deep those lie. Each is within a sphere whose radius is about 0.4 of its atom's shortest bond, so a change in that bond at the face changes the value by that alone.", "The cut isn't flat, but goes round some atoms.", "The cut breaks 14.3 Sr–O (2.56 to 2.59 Å) and 4.8 Mn–O (2.03 Å) bonds per nm², for the two new faces together.", "With a U, the d or f electrons at a face may have several states, and no other was sought.", "The slab is bare and stoichiometric. A learned potential (PET-OMat) chose its cut and starting positions, from which r²SCAN+U relaxed it, with its middle held. A reconstruction may have been missed.", "The remaining notes are on the crystal's structure and ground state.", "In our tests on oxides of divalent Mn or Ni, the gap in r²SCAN with a U was mostly too narrow, by up to 1.8 eV.", "r²SCAN+U can choose the wrong magnetic order, or give one to a crystal that really has none."], "caution": "Some of these results are doubtful; see the notes after them.", "structure": {"cell": {"a": 8.143, "c": 5.157}, "sites": [["Sr", "4e", 0.1665, 0.6665, 0.4938], ["Mn", "2a", 0, 0, 0], ["Si", "4e", 0.3633, 0.8633, 0.0616], ["O", "2c", 0, 0.5, 0.8336], ["O", "4e", 0.3601, 0.8601, 0.7511], ["O", "8f", 0.0784, 0.196, 0.7915]], "relaxed_in": "r²SCAN+U (U = 1.7 eV on Mn)", "starting_structure": "a measured one from the Crystallography Open Database", "slab": {"atoms": 72, "thickness_A": 24.4, "surface_cell": {"a": 5.16, "b": 8.14, "gamma": 90.0}}}, "values": {"surface_energy_J_per_m2": 1.26, "ionisation_energy_eV": 5.63, "electron_affinity_eV": 2.23, "ionisation_energy_hse06_eV": 6.29, "electron_affinity_hse06_eV": 1.94, "gap_at_face_eV": 2.95, "empty_surface_states_below_conduction_bottom_eV": 0.45, "tensile_surface_stress_averaged_over_directions_N_per_m": 0.8, "outer_atoms_move_out_from_slab_middle_A": {"O": -0.23}, "moment_within_spheres_of_topmost_atoms_μB": {"Mn": 3.84}, "their_moment_within_spheres_in_the_crystal_μB": {"Mn": 4.05}}, "ground_state": {"method": "r²SCAN+U", "program": "dft", "energy_above_hull_meV_per_atom": 0, "magnetic_order": "antiferromagnetic"}, "notes_on_the_results": {"notes": ["Relaxing moves O atoms by up to 1.1 Å, so the values are of a face that has rearranged, and may no longer end as it was cut."]}, "run_times": {"this_property": ["The learned potential PET-OMat, first guess at the structure, which DFT may not use (24 atoms): 8 s on 4 vCPUs (Intel Xeon).", "The learned potential PET-OMat, screening and relaxations of candidate slabs, 4 runs: from 3.8 min (at most 96 atoms, 1 face) to 10 min (at most 96 atoms, 9 faces) on 16 vCPUs (Intel Xeon), summing to 25 min.", "r²SCAN+U relaxation in a fixed cell, 8 runs (spin-polarised, cell with vacuum): from 85 s (48 atoms, 8 k-points, 7 steps) to 4.4 min (144 atoms, 4 k-points, 6 steps) on 16 vCPUs (AMD EPYC), summing to 20 min.", "r²SCAN+U single point, 14 runs (spin-polarised): from 20 s (24 atoms, 54 k-points) to 3.5 min (120 atoms, 9 k-points, cell with vacuum) on 16 vCPUs (AMD EPYC), summing to 19 min.", "r²SCAN+U single point, 2 runs (24 atoms, spin-polarised): 45 s (40 k-points) and 46 s (36 k-points) on 4 vCPUs (AMD EPYC).", "r²SCAN+U single point with band energies, 4 runs (spin-polarised, cell with vacuum): from 3.3 min (72 atoms, 8 k-points, bands at 22 k-points) to 8.7 min (120 atoms, 9 k-points, bands at 17 k-points) on 16 vCPUs (AMD EPYC), summing to 24 min.", "r²SCAN+U single point with band energies, 2 runs (24 atoms, bands at 1 k-point, spin-polarised): 16 s (16 k-points) and 24 s (36 k-points) on 4 vCPUs (AMD EPYC).", "HSE06 single point (24 atoms, 16 k-points, spin-polarised): 2.0 min on 16 vCPUs (AMD EPYC).", "HSE06 single point, 2 runs (48 atoms, 6 k-points, spin-polarised, cell with vacuum): 31 to 35 min each on 16 vCPUs (AMD EPYC).", "HSE06 single point (96 atoms, 4 k-points, spin-polarised, cell with vacuum): 4.7 h on 32 vCPUs (Intel Xeon).", "Together these used 193 vCPU-hours.", "These runs were for 4 cuts of its faces together."]}}